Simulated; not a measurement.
{"formula": "Sr3LaCu4O8", "space_group": "Pmc2_1", "property": "electric field gradients and quadrupole couplings", "method": {"name": "r²SCAN+U (U = 3 eV on Cu)", "program": "dft", "known_error": "In our tests on 74 crystals, none a known magnet or with a U, 83 quadrupole couplings lay typically 10% from the measured ones, but small ones can be far off, and in four salts with nearly degenerate d orbitals Fe's Mössbauer splittings were mostly 1.6 to 3 times too large."}, "notes": ["The gradients are for atoms at rest. Vzz is the tensor's principal value of largest size. A coupling is the size of eQVzz/h, for the isotope's tabulated quadrupole moment Q (Stone, IAEA, INDC(NDS)-0833, 2021). A site's number counts its element's sites in the structure's order.", "The gradients are those of the magnetic state, whose order, uneven filling of the orbitals or slight distortion can give a site a gradient or an asymmetry that the structure's symmetry forbids. Where it makes a site's atoms differ, the largest is given. An NQR line leaves out the hyperfine field of that order, which would split it.", "The remaining notes are on the crystal's structure and ground state.", "In our tests on ten oxides and oxychlorides of divalent Cu, the gap in r²SCAN with a U missed measured ones by 0.4 eV on average, and was from 1.0 too narrow to 0.4 too wide.", "r²SCAN+U can choose the wrong magnetic order, or give one to a crystal that really has none."], "caution": "Some of these results are doubtful; see the notes after them.", "values": {"sites": {"Sr1": {"Vzz_1e21_V_per_m2": 5.81, "asymmetry": 0.67, "isotope": "87Sr", "quadrupole_coupling_size_MHz": 42.9, "highest_NQR_line_MHz": 6.87}, "Sr2": {"Vzz_1e21_V_per_m2": -6.58, "asymmetry": 0.91, "isotope": "87Sr", "quadrupole_coupling_size_MHz": 48.5, "highest_NQR_line_MHz": 7.51}, "Sr3": {"Vzz_1e21_V_per_m2": 5.26, "asymmetry": 0.37, "isotope": "87Sr", "quadrupole_coupling_size_MHz": 38.8, "highest_NQR_line_MHz": 6.39}, "La": {"Vzz_1e21_V_per_m2": 15.1, "asymmetry": 0.38, "isotope": "139La", "quadrupole_coupling_size_MHz": 75.3, "highest_NQR_line_MHz": 15.9}, "Cu1": {"Vzz_1e21_V_per_m2": -9.13, "asymmetry": 0.69, "Vzz_axis": "at 76° to its shortest bond (to O)", "isotope": "63Cu", "quadrupole_coupling_size_MHz": 48.6, "highest_NQR_line_MHz": 26.2}, "Cu2": {"Vzz_1e21_V_per_m2": -12.7, "asymmetry": 0.08, "Vzz_axis": "towards a neighbouring O", "isotope": "63Cu", "quadrupole_coupling_size_MHz": 67.4, "highest_NQR_line_MHz": 33.7}, "Cu3": {"Vzz_1e21_V_per_m2": 0.88, "asymmetry": 0.84, "Vzz_axis": "along a", "isotope": "63Cu", "quadrupole_coupling_size_MHz": 4.69, "highest_NQR_line_MHz": 2.61}, "Cu4": {"Vzz_1e21_V_per_m2": -6.41, "asymmetry": 0.94, "Vzz_axis": "at 86° to its shortest bond (to O)", "isotope": "63Cu", "quadrupole_coupling_size_MHz": 34.1, "highest_NQR_line_MHz": 19.4}, "O1": {"Vzz_1e21_V_per_m2": 7.81, "asymmetry": 0.9, "isotope": "17O", "quadrupole_coupling_size_MHz": 4.84, "highest_NQR_line_MHz": 1.3}, "O2": {"Vzz_1e21_V_per_m2": 9.48, "asymmetry": 0.66, "isotope": "17O", "quadrupole_coupling_size_MHz": 5.87, "highest_NQR_line_MHz": 1.64}, "O3": {"Vzz_1e21_V_per_m2": 11.6, "asymmetry": 0.23, "isotope": "17O", "quadrupole_coupling_size_MHz": 7.2, "highest_NQR_line_MHz": 2.14}, "O4": {"Vzz_1e21_V_per_m2": 6.74, "asymmetry": 0.17, "isotope": "17O", "quadrupole_coupling_size_MHz": 4.17, "highest_NQR_line_MHz": 1.24}, "O5": {"Vzz_1e21_V_per_m2": 9.81, "asymmetry": 0.22, "isotope": "17O", "quadrupole_coupling_size_MHz": 6.07, "highest_NQR_line_MHz": 1.8}, "O6": {"Vzz_1e21_V_per_m2": 11.7, "asymmetry": 0.19, "isotope": "17O", "quadrupole_coupling_size_MHz": 7.27, "highest_NQR_line_MHz": 2.17}, "O7": {"Vzz_1e21_V_per_m2": 5.09, "asymmetry": 0.21, "isotope": "17O", "quadrupole_coupling_size_MHz": 3.15, "highest_NQR_line_MHz": 0.937}, "O8": {"Vzz_1e21_V_per_m2": 9.54, "asymmetry": 0.21, "isotope": "17O", "quadrupole_coupling_size_MHz": 5.9, "highest_NQR_line_MHz": 1.76}}}, "structure": {"cell": {"a": 3.655, "b": 10.967, "c": 11.083}, "sites": [["Sr", "2a", 0, 0.0047, 0], ["Sr", "2a", 0, 0.2195, 0.27], ["Sr", "2a", 0, 0.489, 0.0626], ["La", "2a", 0, 0.284, 0.7924], ["Cu", "2b", 0.5, 0.0339, 0.7454], ["Cu", "2b", 0.5, 0.2482, 0.5291], ["Cu", "2b", 0.5, 0.2474, 0.0328], ["Cu", "2b", 0.5, 0.4656, 0.3108], ["O", "2a", 0, 0.07, 0.7217], ["O", "2a", 0, 0.463, 0.3254], ["O", "2b", 0.5, 0.106, 0.1325], ["O", "2b", 0.5, 0.1357, 0.4111], ["O", "2b", 0.5, 0.1514, 0.8861], ["O", "2b", 0.5, 0.3543, 0.1688], ["O", "2b", 0.5, 0.357, 0.6529], ["O", "2b", 0.5, 0.3859, 0.9253]], "relaxed_in": "r²SCAN+U (U = 3 eV on Cu)", "starting_structure": "a calculated one from the Materials Project"}, "ground_state": {"method": "r²SCAN+U", "program": "dft", "energy_above_hull_meV_per_atom": 22, "magnetic_order": "antiferromagnetic"}, "notes_on_the_results": {"notes": ["By Löwdin's projections, Cu1's d orbitals hold 9.32 electrons, and dxy + dx²−y² − (dxz + dyz)/2 − dz² is −0.56, with z along the axis of Vzz; Cu2's d orbitals hold 9.66 electrons, and dxy + dx²−y² − (dxz + dyz)/2 − dz² is +0.29, with z along the axis of Vzz; Cu4's d orbitals hold 9.32 electrons, and dxy + dx²−y² − (dxz + dyz)/2 − dz² is −0.54, with z along the axis of Vzz. These counts move charge from anions to cations, so they compare only between sites with like neighbours, and to about 0.03 electron. A positive imbalance makes Vzz more positive, but uneven p orbitals, which aren't counted, often outweigh it.", "Where the asymmetry is near 1, Vzz's sign and axis say little.", "The remaining notes are on the crystal's structure and ground state.", "The electrons with a U may settle in several states, and this is the lowest that a search found in this cell."]}, "run_times": {"this_property": ["r²SCAN+U single point with electric field gradients (64 atoms, 54 k-points, spin-polarised): 3.4 min on 16 vCPUs (AMD EPYC).", "r²SCAN+U single point (64 atoms, 54 k-points, spin-polarised): 8.9 min on 16 vCPUs (Intel Xeon).", "Together these used 3.3 vCPU-hours."]}}